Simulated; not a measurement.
{"formula": "Zr2Mn3Ni4", "space_group": "C2/m", "property": "Bader charges", "method": {"name": "r²SCAN, with Bader's analysis of the density", "program": "our DFT code", "known_error": "In our tests on over 100 crystals, our DFT code's and VASP's mean charges of an element differed by 0.01 e in the median, and by about 0.3 e at most, in perchlorates, where our DFT code's match a calculation with all the electrons."}, "notes": ["A Bader charge is not an oxidation state: in a salt it's usually smaller, and in an alloy it also counts how the atoms share the space.", "Our own script averages the atoms' charges, and gives any maximum of the density on a bond between two like atoms of a non-metal or metalloid to those atoms.", "Electrons between the atoms, as in an electride, count as an atom's unless the density has a maximum there.", "The remaining notes are on the crystal's structure and ground state.", "A non-collinear magnetic order, of which none was calculated, may be lower.", "r²SCAN can give a metal moments that are too large, or that the real one lacks, and can choose the wrong order.", "r²SCAN's large moments on Mn made several metals' volumes over 5% too large in our tests."], "caution": "The crystal's structure or ground state is in some doubt; see the notes after the results.", "values": {"mean_charges_e": {"Zr": 1.54, "Mn": -0.04, "Ni": -0.74}, "mean_basin_volumes_Å3": {"Zr": 13.8, "Mn": 13.0, "Ni": 14.6}}, "structure": {"cell": {"a": 4.798, "b": 8.566, "c": 6.395, "beta": 108.03}, "sites": [["Zr", "4i", 0.3728, 0, 0.7123], ["Mn", "2a", 0, 0, 0], ["Mn", "4e", 0.25, 0.25, 0], ["Ni", "8j", 0.137, 0.1673, 0.3425]], "relaxed_in": "r²SCAN", "starting_structure": "a calculated one, made by putting other elements into a structure from the Materials Project or the Crystallography Open Database and relaxing it with the learned potential PET-OMat"}, "ground_state": {"method": "r²SCAN", "program": "our DFT code", "energy_above_hull_meV_per_atom": 71, "magnetic_order": "antiferromagnetic", "kind_of_order_is_decided_in_this_method": false}, "notes_on_the_results": {"notes": ["The remaining notes are on the crystal's structure and ground state.", "The magnetic order is undecided, since the lowest states are too close to rank with confidence.", "In its magnetic order, a distortion shifts atoms by up to 0.09 Å, which is averaged out in the structure that is given."]}, "run_times": {"this_property": ["Our DFT code, r²SCAN single point with Bader charges (18 atoms, 384 k-points, spin-polarised): 2.3 min on 16 vCPUs (AMD EPYC)."]}}